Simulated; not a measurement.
{"material": "amorphous SiO₂/largely crystalline HfO₂ with an oxide layer of 75% Ti and 25% Mg", "family": "dipole layers between amorphous silica and largely crystalline hafnia", "design": {"dopant": "Mg", "codopant": "Ti", "share": 75}, "added_cations_1e14_per_cm2": {"Mg": 1.81, "Ti": 5.44}, "method": "Learned potentials made this structure. NEP89 quenched the two films, and PET-MAD relaxed them, and then, with every mass set to 25 u, melted the middle of the stack at 5000 K, held it at 3200 K for 4.5 ps, cooled it to 1400 K in 9 ps and then to 100 K, and relaxed it. r²SCAN at 500 eV (PAW, Γ point, dipole correction) then relaxed it for up to 12 steps, towards 0.12 eV/Å. Atoms tagged 0 stayed where the potentials put them, and those tagged 2 moved as one body. The undoped stacks' and crystalline oxides' values were calculated beforehand in the DFT code, with the same PAW files. A threshold shift is the vacuum step of a blank, which is the same stack with a layer of HfO₂, less this stack's.", "check_against_measurements": "This method missed its check: for six elements, differences between mean shifts were 0.32 V off, where 0.25 was allowed and predicting no change gives 0.44. That supports a large change's direction, and not its size. The other quantities are unchecked. Measured with Ti alone, in other stacks: about +0.25 V for 1 nm of its oxide (Maeng et al., Applied Physics Letters 96, 082905, 2010).", "limits": "There is no silicon channel, gate metal or fixed charge, and the layer was put at the interface by hand. The potentials have no explicit long-range electrostatics. PET-MAD's energies favour large dipoles more than r²SCAN's do, so it probably exaggerates differences between layers. The slab's free faces can set its gap. The melt's height is fixed by an assumed volume for each oxide, which the added thickness mostly repeats.", "note": "This is one small glass. Its step scatters from glass to glass by 0.6 to 1.2 V, depending on the layer, so only the mean of many is a prediction. A state's shares are as the DFT code divides it among the atoms, and another division would give other shares.", "zero_of_the_shifts": "The blank only adds HfO₂ to HfO₂, which should shift nothing, yet its vacuum step lies 0.26 ± 0.05 V from that of the stack with no layer, for an unknown cause. So the zero of these shifts is unsure by about that much, and those from the blank were mostly more negative than the measured ones. This layer's mean shift is negative from the blank and positive from the stack with no layer, so the calculation doesn't show which way it moves a threshold.", "threshold_shift_of_all_cells_V": {"mean": -0.209, "standard_error": 0.064, "cells": 125, "mean_from_the_stack_with_no_layer": 0.057}, "r2SCAN": {"vacuum_step_hafnia_less_silica_eV": -2.069, "slab_gap_eV": 2.903, "highest_filled_state_shares": {"O": 0.93, "Si": 0.03, "Hf": 0.0, "Ti": 0.02, "Mg": 0.01}, "lowest_empty_state_shares": {"O": 0.21, "Si": 0.02, "Hf": 0.01, "Ti": 0.77, "Mg": 0.0}, "threshold_shift_V": 0.549, "largest_force_left_eV_per_angstrom": 1.36, "dopants": {"Mg": {"effective_coordination_number": 4.08, "oxygen_bond_angstrom": 2.024, "share_of_its_oxygens_on_Si": 0.75, "share_of_its_oxygens_on_Hf": 0.38}, "Ti": {"effective_coordination_number": 4.3, "oxygen_bond_angstrom": 1.873, "share_of_its_oxygens_on_Si": 0.43, "share_of_its_oxygens_on_Hf": 0.57}}, "Si_O_Si_bridges": 39, "oxygens_on_one_Si": 18, "O_O_bonds": 0}, "structure_from_the_learned_potentials": {"cell_angstrom": [10.5, 10.5, 29.0], "elements": "O Si O Si O O O Si O O Si Si O O Si Si O Si O Si O O O O O O Si O O Si Si O Si O O O O O O O O O Si O Si Si Si Si O O O O O O O O Si Si O O O O Si Si O O Si O O O O Si O O Hf O Hf O O O O O O O Hf Hf O Hf O O O O O O O O O O O Hf O Hf O O O Hf Hf O Hf O Hf O O O O Hf O O O O O Hf Hf Hf O Hf O Hf O O O O O Hf Hf O Hf Hf Hf O Hf O Hf O Ti O O O Mg O O O O Ti O Ti O Ti Ti O O O O Ti O Mg", "tags": "1001101011100111000101100011100111001000000110010111100010001011001111101211211111111112221221112222222121112221222121212221111122212112222111221111111111111111111111", "positions_angstrom": [[1.123, 7.702, 13.45], [8.084, 5.656, 6.715], [2.458, 1.23, 7.911], [8.852, 0.419, 14.789], [3.845, 6.346, 10.079], [4.621, 7.228, 5.62], [2.223, 2.998, 10.0], [8.967, 0.831, 7.299], [5.158, 6.047, 12.162], [5.688, 8.239, 10.59], [2.303, 1.867, 11.177], [7.81, 8.662, 6.916], [7.625, 8.585, 8.549], [9.92, 9.65, 11.132], [3.961, 5.338, 11.319], [6.624, 9.234, 9.714], [8.011, 5.58, 8.343], [2.859, 3.557, 5.882], [8.404, 7.239, 6.388], [8.675, 0.227, 11.704], [5.014, 1.647, 7.358], [0.17, 4.261, 13.785], [8.885, 7.0, 10.858], [6.356, 9.006, 6.284], [0.539, 3.223, 8.079], [4.599, 8.04, 8.083], [5.157, 2.578, 11.108], [9.366, 4.481, 10.506], [7.064, 7.805, 15.353], [5.016, 5.669, 6.034], [3.93, 6.607, 8.509], [7.454, 10.157, 10.788], [1.198, 7.378, 9.328], [4.523, 3.992, 10.684], [9.648, 1.973, 6.35], [4.716, 5.544, 7.612], [1.416, 0.659, 10.532], [10.43, 6.488, 9.067], [6.643, 5.344, 5.95], [5.637, 10.237, 8.873], [2.336, 6.854, 8.267], [2.965, 3.714, 7.493], [6.07, 1.26, 8.504], [6.107, 2.854, 12.373], [5.27, 7.687, 12.07], [10.417, 3.417, 6.561], [4.815, 8.59, 6.554], [2.594, 8.384, 13.716], [9.85, 0.458, 8.594], [9.215, 1.67, 11.468], [4.395, 10.47, 19.361], [2.682, 5.152, 12.26], [1.146, 7.323, 10.984], [3.967, 4.629, 5.287], [7.546, 1.38, 7.857], [0.984, 8.976, 9.159], [2.272, 6.925, 16.236], [3.644, 0.997, 6.769], [3.87, 9.921, 6.339], [9.304, 4.615, 6.33], [3.894, 1.553, 11.4], [1.226, 3.705, 5.578], [9.094, 5.778, 9.659], [7.455, 7.084, 13.947], [8.76, 9.914, 6.511], [3.258, 1.998, 5.522], [0.29, 10.279, 9.768], [9.829, 3.386, 17.317], [6.017, 2.141, 9.831], [6.978, 5.536, 14.045], [7.516, 0.113, 15.744], [2.073, 2.758, 8.446], [2.222, 9.899, 17.107], [3.239, 9.085, 21.891], [5.892, 1.774, 16.45], [8.418, 7.597, 20.124], [1.486, 7.971, 22.177], [8.972, 8.598, 17.046], [3.155, 7.766, 15.151], [1.105, 5.363, 19.543], [2.362, 9.985, 13.962], [0.786, 7.586, 16.439], [5.092, 2.451, 20.109], [8.883, 2.653, 20.044], [3.198, 1.687, 19.493], [3.133, 5.987, 19.605], [10.343, 0.663, 17.823], [10.237, 0.058, 23.28], [8.486, 4.155, 23.706], [4.985, 4.155, 23.713], [1.812, 7.715, 20.078], [8.488, 1.35, 23.655], [1.489, 9.409, 23.703], [5.252, 5.436, 19.479], [9.214, 2.022, 14.803], [1.327, 2.496, 19.997], [10.236, 9.085, 21.89], [8.485, 9.407, 23.706], [4.986, 6.598, 23.656], [3.238, 5.305, 23.282], [10.234, 1.308, 21.695], [3.239, 0.054, 23.282], [1.484, 6.599, 23.648], [6.492, 8.992, 18.484], [1.483, 1.351, 23.652], [10.239, 0.325, 19.743], [10.287, 6.992, 19.573], [9.153, 5.394, 18.868], [6.737, 0.056, 23.282], [3.239, 3.835, 21.891], [8.485, 2.72, 22.18], [4.434, 0.792, 15.508], [6.733, 3.836, 21.892], [3.238, 1.308, 21.7], [4.987, 9.406, 23.709], [10.32, 3.679, 19.218], [6.731, 6.559, 21.7], [1.924, 5.498, 15.486], [6.734, 9.087, 21.89], [8.4, 10.308, 20.096], [10.236, 6.558, 21.695], [8.485, 7.971, 22.179], [6.735, 5.304, 23.284], [8.106, 4.899, 17.205], [9.267, 5.134, 15.665], [2.524, 0.651, 15.497], [4.588, 7.827, 19.951], [2.984, 9.088, 18.954], [1.489, 4.157, 23.705], [3.238, 6.558, 21.698], [4.99, 1.349, 23.658], [6.856, 1.185, 18.069], [8.488, 6.596, 23.65], [2.259, 4.081, 13.884], [6.534, 7.139, 19.426], [10.238, 3.833, 21.89], [4.987, 7.968, 22.181], [1.488, 2.72, 22.178], [10.238, 5.305, 23.279], [3.824, 8.236, 12.619], [6.554, 0.282, 19.681], [6.69, 2.924, 15.058], [4.986, 2.718, 22.182], [6.735, 1.31, 21.698], [5.078, 3.73, 18.748], [9.054, 7.235, 13.564], [6.574, 8.005, 12.944], [3.007, 7.012, 17.753], [10.489, 6.48, 14.775], [3.261, 4.049, 18.985], [7.072, 6.537, 17.652], [8.503, 10.38, 13.288], [1.546, 2.512, 15.334], [10.144, 7.756, 11.925], [4.231, 2.209, 17.714], [7.334, 8.899, 16.73], [1.895, 0.041, 19.743], [5.973, 3.979, 13.831], [0.141, 9.494, 17.04], [10.215, 10.196, 15.34], [0.069, 8.899, 18.897], [4.222, 3.898, 14.272], [1.631, 2.552, 12.465], [10.247, 3.356, 15.398], [6.426, 3.751, 17.463], [10.083, 3.334, 11.862]]}, "structure_after_r2SCAN": {"cell_angstrom": [10.5, 10.5, 29.0], "elements": "O Si O Si O O O Si O O Si Si O O Si Si O Si O Si O O O O O O Si O O Si Si O Si O O O O O O O O O Si O Si Si Si Si O O O O O O O O Si Si O O O O Si Si O O Si O O O O Si O O Hf O Hf O O O O O O O Hf Hf O Hf O O O O O O O O O O O Hf O Hf O O O Hf Hf O Hf O Hf O O O O Hf O O O O O Hf Hf Hf O Hf O Hf O O O O O Hf Hf O Hf Hf Hf O Hf O Hf O Ti O O O Mg O O O O Ti O Ti O Ti Ti O O O O Ti O Mg", "tags": "1001101011100111000101100011100111001000000110010111100010001011001111101211211111111112221221112222222121112221222121212221111122212112222111221111111111111111111111", "positions_angstrom": [[1.132, 7.612, 13.42], [8.084, 5.656, 6.715], [2.458, 1.23, 7.911], [8.886, 0.271, 14.572], [3.869, 6.203, 10.043], [4.621, 7.228, 5.62], [2.297, 2.964, 10.005], [8.967, 0.831, 7.299], [5.084, 6.131, 12.206], [5.656, 8.241, 10.58], [2.464, 1.754, 11.107], [7.81, 8.662, 6.916], [7.625, 8.585, 8.549], [9.94, 9.624, 11.044], [3.969, 5.316, 11.369], [6.602, 9.217, 9.693], [8.011, 5.58, 8.343], [2.859, 3.557, 5.882], [8.404, 7.239, 6.388], [8.698, 0.167, 11.59], [5.014, 1.647, 7.358], [0.235, 4.062, 13.585], [8.898, 7.016, 10.877], [6.356, 9.006, 6.284], [0.539, 3.223, 8.079], [4.599, 8.04, 8.083], [5.269, 2.469, 11.145], [9.279, 4.492, 10.499], [6.89, 7.697, 15.354], [5.016, 5.669, 6.034], [3.93, 6.607, 8.509], [7.434, 10.153, 10.733], [1.193, 7.386, 9.319], [4.615, 3.919, 10.975], [9.648, 1.973, 6.35], [4.716, 5.544, 7.612], [1.472, 0.622, 10.494], [10.43, 6.488, 9.067], [6.643, 5.344, 5.95], [5.637, 10.237, 8.873], [2.336, 6.854, 8.267], [2.965, 3.714, 7.493], [6.07, 1.26, 8.504], [6.2, 2.612, 12.469], [5.242, 7.752, 12.083], [10.417, 3.417, 6.561], [4.815, 8.59, 6.554], [2.598, 8.295, 13.767], [9.85, 0.458, 8.594], [9.237, 1.615, 11.414], [4.274, 9.826, 19.375], [2.659, 5.116, 12.263], [1.144, 7.335, 10.976], [3.967, 4.629, 5.287], [7.546, 1.38, 7.857], [0.984, 8.976, 9.159], [2.248, 6.635, 16.086], [3.644, 0.997, 6.769], [3.87, 9.921, 6.339], [9.304, 4.615, 6.33], [4.05, 1.364, 11.204], [1.226, 3.705, 5.578], [9.078, 5.804, 9.658], [7.429, 7.073, 13.932], [8.76, 9.914, 6.511], [3.258, 1.998, 5.522], [0.314, 10.289, 9.736], [9.602, 2.804, 16.997], [6.096, 2.197, 9.802], [6.996, 5.499, 13.904], [7.481, 0.104, 15.431], [2.073, 2.758, 8.446], [2.372, 9.697, 17.219], [3.056, 8.488, 21.637], [6.026, 1.425, 16.13], [8.242, 6.965, 19.862], [1.303, 7.374, 21.923], [8.78, 8.554, 16.833], [3.204, 7.457, 15.068], [0.915, 4.735, 19.318], [2.328, 9.808, 14.288], [0.79, 7.376, 16.239], [4.781, 1.864, 19.832], [8.68, 2.09, 19.792], [2.96, 0.935, 19.187], [2.916, 5.385, 19.374], [10.377, 0.257, 17.765], [10.054, -0.539, 23.025], [8.303, 3.559, 23.452], [4.802, 3.558, 23.459], [1.603, 7.083, 19.85], [8.305, 0.753, 23.4], [1.306, 8.813, 23.449], [5.021, 4.78, 19.404], [9.287, 1.839, 14.428], [1.211, 1.933, 19.754], [10.053, 8.489, 21.636], [8.302, 8.811, 23.451], [4.803, 6.002, 23.402], [3.055, 4.708, 23.028], [10.051, 0.712, 21.441], [3.056, -0.542, 23.028], [1.301, 6.003, 23.394], [6.353, 8.33, 18.334], [1.3, 0.754, 23.398], [10.11, -0.342, 19.589], [10.099, 6.365, 19.302], [9.011, 4.785, 18.558], [6.554, -0.541, 23.028], [3.056, 3.239, 21.637], [8.302, 2.123, 21.926], [4.554, 0.91, 14.932], [6.55, 3.24, 21.638], [3.055, 0.712, 21.446], [4.804, 8.81, 23.455], [10.124, 3.038, 18.917], [6.548, 5.962, 21.446], [1.846, 5.229, 15.373], [6.551, 8.49, 21.636], [8.225, 9.704, 19.864], [10.053, 5.961, 21.441], [8.302, 7.374, 21.925], [6.552, 4.708, 23.03], [7.95, 4.294, 16.813], [9.334, 4.803, 15.534], [2.749, 0.621, 15.682], [4.442, 7.195, 19.742], [2.879, 8.477, 18.88], [1.306, 3.561, 23.451], [3.055, 5.962, 21.444], [4.807, 0.753, 23.404], [6.565, 0.211, 17.648], [8.305, 6.0, 23.395], [2.353, 3.891, 13.782], [6.376, 6.467, 19.164], [10.055, 3.237, 21.636], [4.804, 7.372, 21.926], [1.305, 2.123, 21.924], [10.055, 4.709, 23.024], [3.818, 8.35, 12.633], [6.38, -0.367, 19.492], [6.93, 3.117, 15.211], [4.803, 2.122, 21.928], [6.552, 0.714, 21.444], [4.796, 3.174, 18.545], [9.04, 7.185, 13.614], [6.596, 8.015, 12.911], [2.911, 6.577, 17.606], [10.473, 6.169, 14.598], [3.034, 3.601, 18.415], [6.775, 5.74, 17.42], [8.563, 10.144, 13.116], [1.59, 2.349, 15.309], [10.164, 7.769, 11.939], [3.998, 1.473, 17.405], [7.139, 8.921, 16.639], [1.696, -0.661, 19.747], [6.052, 3.909, 13.797], [0.068, 9.143, 16.825], [10.128, 9.979, 15.228], [-0.103, 8.306, 18.62], [4.338, 3.863, 14.273], [1.989, 2.321, 12.521], [10.309, 3.093, 15.206], [6.385, 2.976, 17.597], [9.954, 3.322, 11.809]]}, "run_times": ["melt and quench of 2 cells with the learned potential PET-MAD, 64 runs (166 atoms): 2,293 to 5,733 s each on 4 vCPUs (AMD EPYC, Intel Xeon).", "r²SCAN relaxation, 127 runs (166 atoms): 90 to 1,188 s each on 16 vCPUs (AMD EPYC, Intel Xeon).", "HSE06 single point, 4 runs (166 atoms): 429 to 590 s each on 16 vCPUs (AMD EPYC)."]}